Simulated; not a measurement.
{"formula": "TiN", "space_group": "Fm-3m", "property": "the optical frequencies, with the atoms that move in each", "method": {"name": "lattice dynamics at Γ, starting from the crystal as relaxed in r²SCANh", "program": "our DFT code", "run_in": "r²SCANh", "as_run": ["Our DFT code calculated the vibrations at Γ from displacements in r²SCANh, for the relaxed crystal. No second code here has checked a metal's vibrations in a hybrid."], "in_general": "The harmonic frequencies at the zone centre of the primitive cell are calculated in the ground state's own method and magnetic order, for a metal or an insulator. They leave out the longitudinal shift, anharmonicity and the rest of the zone, so they can't show that a crystal is stable. Against 15 or more crystals' measurements, r²SCAN's and HSE06's highest frequency was typically 2 or 3% off, more if soft. Our DFT code gives the force constants, or VASP the forces on displaced atoms, from which our own scripts take them. The scripts impose the crystal's symmetry and the acoustic sum rule, and find the modes."}, "notes": ["Our DFT code calculated the vibrations at Γ from displacements in r²SCANh, for the relaxed crystal. No second code here has checked a metal's vibrations in a hybrid."], "values": {"lowest_optical_vibration_at_Γ_in_cm⁻¹": 536, "highest_vibration_at_Γ_without_the_longitudinal_shift_in_cm⁻¹": 536}, "structure": {"cell": {"a": 4.22}, "sites": [["Ti", "4a", 0, 0, 0], ["N", "4b", 0.5, 0.5, 0.5]], "relaxed_in": "r²SCANh", "starting_structure": "a measured one from the Crystallography Open Database"}, "notes_on_the_results": {"notes": ["Optical vibrations at Γ in cm⁻¹: 536 (×3). Its kinetic energy is 77% N and 23% Ti.", "Each element's frequency in cm⁻¹, if one of its atoms moved in every primitive cell, all in step, with the other atoms held, as a root mean square over sites and directions: Ti 255 and N 471. That leaves out the forces between an atom and its own copies, the nearest 3.0 Å away, so an atom that moved alone could be far faster. The root mean square of all the frequencies at Γ, with the three acoustic ones as zero, is 379 cm⁻¹."]}, "run_times": {"this_calculation": ["Our DFT code, r²SCANh finite-difference Γ-point phonons with their ground state (2 atoms, 22×22×22 k-mesh): 61 s on 32 vCPUs (AMD EPYC).", "Our DFT code, r²SCAN single point with band energies (2 atoms, 13×13×13 k-mesh, bands at 332 k-points): 3 s on 4 vCPUs (Intel Xeon).", "Together these used 33 vCPU-minutes."]}}